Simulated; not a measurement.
{"formula": "CHCuN7", "space_group": "P2_12_12_1", "property": "magnetic ground state among collinear orders", "method": {"name": "r²SCAN+rVV10", "program": "dft", "known_error": "On insulators without a U in our tests, it told rightly whether a magnet has a net moment or is an antiferromagnet in 124 of 135, missed measured ordered moments by 0.4 μB on average, and gave an order to 9 of 22 that really have none. Its competing phases and elements may have used one too. Put on one zero, their energies agreed within 0.13 meV per atom in nine of ten, but about one magnetic run in fifty ended in another state."}, "notes": ["The moments are spins alone, and a site's is that within a sphere whose radius is about 0.4 of its atom's shortest bond.", "A label such as N2 counts that element's sites, in the structure's order.", "r²SCAN makes azides too stable beside N₂. So an azide can seem stable though the real one would release energy by giving off N₂.", "Without a U, the gap in r²SCAN+rVV10 of a compound with moments on an open d shell can be several times too narrow."], "caution": "Some of these results are doubtful; see the notes after them.", "values": {"magnetic_order": "antiferromagnetic", "kind_of_order_is_decided_in_this_method": true, "net_moment_μB_per_formula_unit": 0.0, "site_moments_μB": {"Cu": [0.59, -0.59], "N2": [0.04, -0.04], "N7": [0.04, -0.04]}, "list_of_orders": [{"order": "the ground state's order (spins opposed in all of the Cu–Cu pairs at 3.36 Å, all at 5.88 Å and none at 6.53 Å)", "energy_meV_per_magnetic_atom": -8.3}, {"order": "spins opposed in all of the Cu–Cu pairs at 3.36 Å, half at 5.88 Å and half at 6.53 Å", "energy_meV_per_magnetic_atom": -8.3}, {"order": "spins opposed in all of the Cu–Cu pairs at 3.36 Å, none at 5.88 Å and all at 6.53 Å", "energy_meV_per_magnetic_atom": -8.1}, {"order": "spins opposed in half of the Cu–Cu pairs at 3.36 Å, half at 5.88 Å and all at 6.53 Å", "energy_meV_per_magnetic_atom": -4.7}, {"order": "parallel spins", "energy_meV_per_magnetic_atom": 0}]}, "structure": {"cell": {"a": 6.688, "b": 7.361, "c": 9.545}, "sites": [["Cu", "4a", 0.0879, 0.2349, 0.4825], ["C", "4a", 0.1748, 0.9979, 0.7392], ["N", "4a", 0.0063, 1.0046, 0.2307], ["N", "4a", 0.0733, 0.9041, 0.1292], ["N", "4a", 0.1628, 0.0678, 0.3018], ["N", "4a", 0.169, 0.6071, 0.9712], ["N", "4a", 0.1776, 0.443, 0.9825], ["N", "4a", 0.1833, 0.2884, 0.9909], ["N", "4a", 0.2273, 0.1013, 0.6314], ["H", "4a", 0.0224, 0.9736, 0.7711]], "relaxed_in": "r²SCAN+rVV10", "starting_structure": "a measured one from the Crystallography Open Database"}, "ground_state": {"method": "r²SCAN+rVV10", "program": "dft", "energy_above_hull_meV_per_atom": 435}, "notes_on_the_results": {"notes": ["By their coarse meshes of k-points, the list's energies can be several meV off.", "Spins are opposed in all of the Cu–Cu pairs at 3.37 Å. The spins form (100) layers 1.2 to 2.2 Å apart, two up and two down.", "This is the lowest state found from 15 collinear starts. The list's distances and energies, per Cu, are from rougher runs with fewer k-points, on the structure relaxed from parallel spins. With the two compared states relaxed and with the full k-points, this state lies 9.5 meV per Cu below parallel spins. The list leaves out further states, from −4.3 up."]}}